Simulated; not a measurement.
{"fragment": "MoN(PF3)2", "formula": "MoP2NF6", "face": "β-Mo₂N(001)", "about": "Part of a network of reactions for the thermal atomic layer deposition of Mo2N on itself. The slab was cut from the crystal at rev-vdW-DF2's lattice (a = 4.244, c = 7.987 Å), and is 10.3 Å thick, with its lowest 67% of atoms held and Mo and N outermost. In rev-vdW-DF2 it had the lowest surface energy of 12 endings with the film's own formula, of 8 low-index faces that aren't polar, each in its smallest cell. In rev-vdW-DF2's tests of this slab with Cl, CO and an adatom, a finer k-mesh than the energies' moved an energy of adsorption by up to 0.03 eV (1.3%), a wider cell (where the site was the same) by 0.01 eV (0.4%), and more held layers by 0.01 eV (0.6%), where the percentages are of those energies' mean size. In rev-vdW-DF2 3.5% of the bulk crystal's phonon modes are imaginary, down to 125i cm⁻¹, so it may distort, though this slab didn't. By that functional's static energies this ending would take up more N wherever the film is stable, so a lone fragment here binds to a face that would probably be partly covered. Vibrations are taken on a rigid slab, so by the reduced mass the stretch of a bond to one of its N, other than H's, can be a quarter or more too low. The film is taken to be this form of the crystal, though it may grow in another, or be amorphous.", "method": "Plane-wave PAW DFT. rev-vdW-DF2 made the structures and vibrations, from starts that learned potentials proposed, and r²SCAN+rVV10, optB88-vdW and RPBE are single points on those structures. optB88-vdW is close kin to rev-vdW-DF2, so their agreement shows little, and RPBE has no dispersion, so it binds large fragments too weakly. A star marks what is adsorbed. Each fragment is alone in its cell on a clean face, where a film that grows is crowded and rough. Energies are electronic, with no zero-point energy unless they say so. The slab is Mo108N54, with its lowest 108 atoms held, in a cell of 1.62 nm² by 27.5 Å, with a dipole correction. Its k-mesh is 2×2 shifted for structures and 2×2 shifted for energies, which are extrapolated from a Gaussian smearing of 0.2 eV. Each energy had a search for lower electronic states. rev-vdW-DF2's also tested for a magnet, and the other methods have spin only where it found one. Free molecules and solids were relaxed in rev-vdW-DF2 too, in cells and meshes of their own, and each method has one cutoff for them and the slab. Atoms count as bonded within 1.22 times the sum of their covalent radii plus 0.1 Å, and hollows of different stacking aren't told apart. Wavenumbers are with the slab held still, so by the reduced mass the stretch of a bond to one of its atoms is too low, by up to about half where that atom is much the lighter.", "search": "The learned potential PET-MAD relaxed 112 starts, which were made by docking it at random sites. It then tried 96 changes to the lowest. Another learned potential relaxed 144 more starts. DFT relaxed 4 of the proposed structures.", "known_errors": ["Against 9 binding energies of H, O and small molecules on Ru, Rh and Ir, derived from measurements, the mean absolute error was 0.33 eV (29% of the mean size) in rev-vdW-DF2, 0.49 (43%) in r²SCAN+rVV10, 0.33 (29%) in optB88-vdW and 0.29 (25%) in RPBE. In rev-vdW-DF2, all of them were too strong. RPBE's error is mostly that of NH₃ and two alkanes, which it binds too weakly or not at all. In rev-vdW-DF2, 7 differences between them of over 0.2 eV (0.61 on average) were 25% off, and 100% had the right sign. So rev-vdW-DF2 missed our pass mark (0.2 eV and 25%, with differences under 50% off and 85% right in sign). Trends between faces are barely tested. No measured case had a halogen, a precursor or a large ligand, or was on Mo or a compound.", "In all 26 whole reactions that were checked against tabulated enthalpies (of metal halides, carbonyls and RuO₄), all four methods put the way from the gaseous precursor to the film too far uphill, by a mean 1.6 to 1.9 eV a molecule (47% to 57% of the mean size). Their spread doesn't show this error, and how it's shared among the steps is unknown.", "A random 75 early fragments were searched again, about three times as hard and from another seed. In rev-vdW-DF2 that found a state over 0.1 eV lower (3% of a mean formation energy) in 6 of them, by at most 0.8 eV. The larger ones among them had had about 50 to 65 starts on PET-MAD, where later ones have 112."], "first_starts_that_became_something_else_on_PET-MAD": {"Mo(PF2)N(PF3)* + F*": 19, "Mo(PF2)NF(PF3)*": 8, "Mo(PF2)2NF* + F*": 4, "Mo(PF2)(PF)NF* + 2 F*": 4, "others": 30}, "formation_energy_eV": {"reaction": "Mo(solid) + 6 HF(g) + 2 PH3(g) + NH3(g) → MoN(PF3)2* + 7.5 H2(g)", "rev-vdW-DF2": -4.47, "r²SCAN+rVV10": -5.09, "optB88-vdW": -4.98, "RPBE": -1.79, "range": "3.30 eV, 81% of their mean size (0.62 eV without RPBE)", "signs": "agree"}, "in_rev-vdW-DF2": {"bonded": "Mo to 4 Mo; F to 1 Mo (×3); P to 1 Mo (×2); N to 2 Mo", "bonds_to_the_slab_Å": {"Mo1–Mo(s)": [2.57, 2.78, 3.05, 3.41], "F2–Mo(s)": [2.46], "P3–Mo(s)": [2.84], "F4–Mo(s)": [2.25], "P7–Mo(s)": [3.03], "F8–Mo(s)": [2.53], "N10–Mo(s)": [1.95, 2.18]}, "own_bonds_Å": {"Mo1–P3": 2.29, "F2–P3": 1.71, "P3–F4": 1.78, "P3–F5": 1.6, "Mo1–P7": 2.3, "F6–P7": 1.6, "P7–F8": 1.68, "P7–F9": 1.61, "Mo1–N10": 1.91}, "bader_charge_e": -1.67, "bader_charges_e": {"Mo1": 0.77, "F2": -0.8, "P3": 1.62, "F4": -0.77, "F5": -0.78, "F6": -0.79, "P7": 1.9, "F8": -0.81, "F9": -0.81, "N10": -1.2}, "work_function_eV": {"clean": 4.16, "with_it": 4.79}, "d_band_centre_of_the_bonded_atoms_when_clean_eV": -0.32, "largest_move_of_a_slab_atom_Å": 0.31, "wavenumbers_cm-1": "42 48 69 75 83 110 115 130 151 191 209 218 226 258 273 284 297 312 339 354 398 438 477 484 516 531 675 738 752 792", "poses_and_their_eV_above_it_on_the_structures_mesh": [["Mo to 4 Mo and 1 N; P to 1 Mo; F to 1 Mo; N to 2 Mo", -0.01], ["Mo to 4 Mo; F to 1 Mo (×3); P to 1 Mo (×2); N to 2 Mo", 0.0], ["Mo to 4 Mo; N to 2 Mo", 0.07]], "structure_Å": "Mo1 0.00 0.00 1.76; F2 -3.28 -1.31 2.00; P3 -2.22 -0.03 2.34; F4 -3.45 1.18 1.90; F5 -2.78 0.03 3.84; F6 -0.59 2.37 4.17; P7 -0.08 2.11 2.68; F8 -1.05 3.36 2.09; F9 1.22 3.04 2.81; N10 1.63 -0.89 1.30; Mo(s) 2.78 -0.36 -0.19; Mo(s) -1.41 -0.22 -0.38; Mo(s) 0.75 -2.25 -0.16; Mo(s) 0.72 1.79 -0.23; Mo(s) -3.49 -2.32 -0.23; Mo(s) -3.63 1.81 -0.25; Mo(s) -1.41 3.95 -0.34"}, "run_times": ["a search for a fragment's poses with the learned potential PET-MAD (172 atoms): 2,730 s on 16 vCPUs (Intel Xeon).", "relaxations with a learned potential, and not DFT (172 atoms): 31 s on one shared H100.", "rev-vdW-DF2 relaxation of a slab, 5 runs (162 to 172 atoms): 446 to 1,465 s each on 16 vCPUs (AMD EPYC, Intel Xeon).", "rev-vdW-DF2 single point on a slab, with a search for lower electronic states, 4 runs (162 to 172 atoms): 73 to 809 s each on 16 vCPUs (AMD EPYC, Intel Xeon).", "r²SCAN+rVV10 single point on a slab, with a search for lower electronic states, 2 runs (162 to 172 atoms): 229 to 286 s each on 16 vCPUs (AMD EPYC).", "optB88-vdW single point on a slab, with a search for lower electronic states, 2 runs (162 to 172 atoms): 88 to 514 s each on 16 vCPUs (Intel Xeon).", "RPBE single point on a slab, with a search for lower electronic states, 2 runs (162 to 172 atoms): 68 to 153 s each on 16 vCPUs (AMD EPYC, Intel Xeon).", "rev-vdW-DF2 force constants of an adsorbate by finite differences in the DFT code, 2 runs (172 atoms): 1,896 to 2,010 s each on 16 vCPUs (AMD EPYC, Intel Xeon)."]}